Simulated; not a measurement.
{"formula": "La3In7", "space_group": "Cmmm", "property": "electric field gradients and quadrupole couplings", "method": {"name": "r²SCAN", "program": "dft", "known_error": "In our tests on 74 crystals, 83 quadrupole couplings of various elements lay typically 10% from the measured ones, and within 25% four times in five, though small ones can be far off."}, "notes": ["The gradients are for atoms at rest. Vzz is the tensor's principal value of largest size. A coupling is the size of eQVzz/h, for the isotope's tabulated quadrupole moment Q (Stone, IAEA, INDC(NDS)-0833, 2021). A site's number counts its element's sites in the structure's order.", "Spin–orbit coupling is left out, which can move the gradients at and beside In. In our tests it moved some heavy elements' by next to nothing, and Bi's in Bi₂Se₃ by over half."], "caution": "Some of these results are doubtful; see the notes after them.", "values": {"sites": {"La1": {"Vzz_1e21_V_per_m2": -2.01, "asymmetry": 0.95, "isotope": "139La", "quadrupole_coupling_size_MHz": 10.0, "highest_NQR_line_MHz": 1.94}, "La2": {"Vzz_1e21_V_per_m2": 4.53, "asymmetry": 0.91, "isotope": "139La", "quadrupole_coupling_size_MHz": 22.6, "highest_NQR_line_MHz": 4.41}, "In1": {"Vzz_1e21_V_per_m2": 11.6, "asymmetry": 0.13, "Vzz_axis": "along b", "isotope": "115In", "quadrupole_coupling_size_MHz": 216, "highest_NQR_line_MHz": 36.0}, "In2": {"Vzz_1e21_V_per_m2": 11.2, "asymmetry": 0.51, "Vzz_axis": "along c", "isotope": "115In", "quadrupole_coupling_size_MHz": 210, "highest_NQR_line_MHz": 34.2}, "In3": {"Vzz_1e21_V_per_m2": 12.2, "asymmetry": 0.4, "Vzz_axis": "along a", "isotope": "115In", "quadrupole_coupling_size_MHz": 228, "highest_NQR_line_MHz": 37.6}, "In4": {"Vzz_1e21_V_per_m2": -12.5, "asymmetry": 0.82, "Vzz_axis": "along c", "isotope": "115In", "quadrupole_coupling_size_MHz": 233, "highest_NQR_line_MHz": 36.6}}}, "structure": {"cell": {"a": 4.804, "b": 24.129, "c": 4.784}, "sites": [["La", "2a", 0, 0, 0], ["La", "4i", 0, 0.1938, 0], ["In", "2c", 0.5, 0, 0.5], ["In", "4i", 0, 0.4009, 0], ["In", "4j", 0, 0.0988, 0.5], ["In", "4j", 0, 0.3034, 0.5]], "relaxed_in": "r²SCAN", "starting_structure": "a calculated one from the Open Quantum Materials Database"}, "ground_state": {"method": "r²SCAN", "program": "dft", "energy_above_hull_meV_per_atom": 55, "magnetic_order": "none"}, "notes_on_the_results": {"notes": ["By Löwdin's projections, In1's p orbital along the axis of Vzz holds 0.52 electrons, and the two across it 0.68 each on average; In3's p orbital along the axis of Vzz holds 0.53 electrons, and the two across it 0.69 each on average; In4's p orbital along the axis of Vzz holds 0.77 electrons, and the two across it 0.62 each on average. These counts move charge from anions to cations, so they compare only between sites with like neighbours, and to about 0.03 electron. In our tests an imbalance of under 0.2 electron followed the gradient poorly.", "At La1 and La2, a coarser mesh of k-points may change the gradient by up to a quarter, or by 0.04 × 10²¹ V/m² where it is small.", "Where the asymmetry is near 1, Vzz's sign and axis say little."]}, "run_times": {"this_property": ["r²SCAN single point with electric field gradients, 2 runs (10 atoms): 14 s (720 k-points) and 29 s (1,440 k-points) on 16 vCPUs (AMD EPYC).", "r²SCAN single point (10 atoms, 360 k-points): 45 s on 4 vCPUs (AMD EPYC).", "Together these used 14 vCPU-minutes."]}}